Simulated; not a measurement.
{"formula": "La3CeCu2O8", "space_group": "P4mm", "property": "Bader charges", "method": {"name": "r²SCAN+U (U = 1 eV on Ce), with Bader's analysis of the density", "program": "our DFT code", "known_error": "In our tests on over 100 crystals, our DFT code's and VASP's mean charges of an element differed by 0.01 e in the median, and by about 0.3 e at most, in perchlorates, where our DFT code's match a calculation with all the electrons."}, "notes": ["Sites are numbered by element in the order of the structure's list, and are given only where an element's atoms differ by 0.05 e or more.", "A Bader charge is not an oxidation state: in a salt it's usually smaller, and in an alloy it also counts how the atoms share the space.", "Our own script averages the atoms' charges, and gives any maximum of the density on a bond between two like atoms of a non-metal or metalloid to those atoms.", "Electrons between the atoms, as in an electride, count as an atom's unless the density has a maximum there.", "The remaining notes are on the crystal's structure and ground state.", "r²SCAN binds monovalent Cu in oxides too weakly against divalent Cu and the metal, by about 0.1 eV for each Cu atom in our test against measurement. So it makes Cu₂O unstable against CuO and Cu, though the real one is stable.", "r²SCAN+U can choose the wrong magnetic order, or give one to a crystal that really has none."], "caution": "The crystal's structure or ground state is in some doubt; see the notes after the results.", "values": {"mean_charges_e": {"La": 2.11, "Ce": 2.31, "Cu": 0.87, "O": -1.3}, "charges_of_unlike_sites_e": {"O1": -1.28, "O2": -1.35, "O3": -1.26, "O4": -1.31}, "mean_basin_volumes_Å3": {"La": 17.7, "Ce": 15.8, "Cu": 12.7, "O": 12.7}}, "structure": {"cell": {"a": 3.986, "c": 12.359}, "sites": [["La", "1a", 0, 0, 0], ["La", "1a", 0, 0, 0.2921], ["La", "1b", 0.5, 0.5, 0.4994], ["Ce", "1b", 0.5, 0.5, 0.7909], ["Cu", "1a", 0, 0, 0.6555], ["Cu", "1b", 0.5, 0.5, 0.1418], ["O", "2c", 0.5, 0, 0.1403], ["O", "2c", 0.5, 0, 0.3972], ["O", "2c", 0.5, 0, 0.6568], ["O", "2c", 0.5, 0, 0.8876]], "relaxed_in": "r²SCAN+U (U = 1 eV on Ce)", "starting_structure": "a guess, made by putting other elements into another crystal's structure, and relaxing or resizing it with learned potentials"}, "ground_state": {"method": "r²SCAN+U", "program": "our DFT code", "energy_above_hull_meV_per_atom": 22, "magnetic_order": "ferromagnetic", "kind_of_order_is_decided_in_this_method": false}, "notes_on_the_results": {"notes": ["The remaining notes are on the crystal's structure and ground state.", "The magnetic order is undecided, since the lowest states are too close to rank with confidence.", "The crystal comes out as a metal with its U, which suits insulators: a U favours moments, and an order of charges or orbitals that would open a gap can be missed."]}, "run_times": {"this_property": ["Our DFT code, r²SCAN+U single point with Bader charges (14 atoms, 480 k-points, spin-polarised): 76 s on 16 vCPUs (AMD EPYC)."]}}